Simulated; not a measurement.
{"formula": "Ta2Ru5Ge", "space_group": "Pbam", "property": "Mössbauer parameters", "of": {"nucleus": "99Ru"}, "method": {"name": "r²SCAN", "program": "dft", "known_error": "In our tests its isomer shifts missed 11 measured ones by 0.06 mm/s on average, of a range of 1.9."}, "notes": ["The parameters are for atoms at rest. Velocities are for the γ ray of 89.4 keV. The coupling is eQVzz, for the excited level's tabulated quadrupole moment Q of +231 mb (Stone, IAEA, INDC(NDS)-0833, 2021). A site's number counts its element's sites in the structure's order.", "The isomer shift is against Ru metal, from the density at the nucleus by a straight line that is fitted to the measured shifts of 11 sites. Four of those are complex ions, which we calculated in salts of our own choice. We haven't compared this nucleus's calculated couplings with measured ones.", "Spin–orbit coupling is left out, which can move the gradients at and beside Ta. In our tests it moved some heavy elements' by next to nothing, and Bi's in Bi₂Se₃ by over half.", "Where the asymmetry is near 1, the signs and Vzz's axis say little."], "values": {"sites": {"Ru1": {"isomer_shift_mm_per_s": -0.2, "quadrupole_coupling_mm_per_s": 0.78, "Vzz_1e21_V_per_m2": 10.1, "asymmetry": 0.24, "Vzz_axis": "at 54° to its shortest bond (to Ta)"}, "Ru2": {"isomer_shift_mm_per_s": -0.21, "quadrupole_coupling_mm_per_s": 0.17, "Vzz_1e21_V_per_m2": 2.15, "asymmetry": 0.95, "Vzz_axis": "at 54° to its shortest bond (to Ge)"}, "Ru3": {"isomer_shift_mm_per_s": -0.12, "quadrupole_coupling_mm_per_s": 0.49, "Vzz_1e21_V_per_m2": 6.32, "asymmetry": 0.13, "Vzz_axis": "at 44° to its shortest bond (to Ge)"}}, "mean_isomer_shift_mm_per_s": -0.17}, "structure": {"cell": {"a": 5.392, "b": 10.498, "c": 4.103}, "sites": [["Ta", "4g", 0.1658, 0.14, 0], ["Ru", "2b", 0, 0, 0.5], ["Ru", "4g", 0.1805, 0.3911, 0], ["Ru", "4h", 0.0922, 0.7443, 0.5], ["Ge", "2d", 0, 0.5, 0.5]], "relaxed_in": "r²SCAN", "starting_structure": "a calculated one from the Alexandria database"}, "ground_state": {"method": "r²SCAN", "program": "dft", "energy_above_hull_meV_per_atom": 0, "magnetic_order": "none"}, "notes_on_the_results": {"notes": ["By Löwdin's projections, Ru1's d orbitals hold 7.35 electrons, and dxy + dx²−y² − (dxz + dyz)/2 − dz² is +0.04, with z along the axis of Vzz; Ru2's d orbitals hold 7.39 electrons, and dxy + dx²−y² − (dxz + dyz)/2 − dz² is +0.03, with z along the axis of Vzz; Ru3's d orbitals hold 7.32 electrons, and dxy + dx²−y² − (dxz + dyz)/2 − dz² is +0.07, with z along the axis of Vzz. These counts move charge from anions to cations, so they compare only between sites with like neighbours, and to about 0.03 electron. A positive imbalance makes Vzz more positive, but uneven p orbitals, which aren't counted, often outweigh it."]}, "run_times": {"this_property": ["r²SCAN single point with electric field gradients, 2 runs (16 atoms): 17 s (378 k-points) and 41 s (840 k-points) on 16 vCPUs (Intel Xeon).", "r²SCAN single point (16 atoms, 378 k-points): 37 s on 16 vCPUs (Intel Xeon).", "Together these used 25 vCPU-minutes."]}}